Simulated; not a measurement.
{"formula": "Ru4PdAl5", "space_group": "P4/mmm", "property": "optical response and colour of a metal", "method": {"name": "r²SCAN", "program": "dft", "known_error": "In our tests on 21 metals, its reflectance near 633 nm missed the measured one by 4 percentage points in the median, but by 19 to 28 in copper, TiN and AuAl₂, and in an earlier test by 38 in VN."}, "notes": ["The spectrum is that of independent particles, without local fields or spin–orbit coupling. The free electrons' damping isn't calculated, but taken as 0.1 eV. The transitions between bands are smeared by 0.1 eV, and their lifetimes, which would smooth peaks and dips, are left out.", "A reflectance is a flat surface's at normal incidence, and the colour is that of its mirror reflection in daylight. They and ε are means over polarisations. The film is free-standing and has that mean ε, and the sunlight is AM1.5G. The sphere is far smaller than the wavelength, and a value for a range is a mean over photon energy. The dip is the lowest clear local minimum from 390 to 750 nm, and its place is only rough.", "The lowest plasmon is taken as the first energy at which ε₁ rises through zero with an ε₂ under 2, or under 5 if that zero is sharp. The strongest peak of energy loss can lie far higher. Over 8 eV ε₁ often grazes zero, so the plasmon can be many eV wide, and another zero could have counted. Its energy hasn't been tested against measurement."], "structure": {"cell": {"a": 3.003, "c": 14.886}, "sites": [["Ru", "2g", 0, 0, 0.2002], ["Ru", "2g", 0, 0, 0.4006], ["Pd", "1a", 0, 0, 0], ["Al", "1d", 0.5, 0.5, 0.5], ["Al", "2h", 0.5, 0.5, 0.109], ["Al", "2h", 0.5, 0.5, 0.3013]], "relaxed_in": "r²SCAN", "starting_structure": "a calculated one from the Alexandria database"}, "values": {"unscreened_plasma_energy_of_free_electrons_eV": 5.95, "least_unscreened_plasma_energy_over_polarisations_eV": 4.46, "polarisation_of_plasmon_and_onset": "across c", "lowest_plasmon_eV": 22.66, "interband_onset_eV": null, "reflectance_percent": {"450 nm": 40, "550 nm": 34, "633 nm": 44, "650 nm": 47}, "permittivity_at_633_nm": {"ε1": -1.7, "ε2": 7.2}, "dip_in_reflectance": {"wavelength_nm": 540, "reflectance_percent": 34}, "interband_ε2": {"0.5 eV": 59, "0.75 eV": 24, "1 eV": 19, "1.25 eV": 9.1, "1.5 eV": 6.4, "2 eV": 6.8, "3 eV": 10, "5 eV": 5.3}, "plasmonic_quality_−ε1/ε2_at_633_nm": 0.24, "colour_CIELAB": {"L*": 67, "a*": 8, "b*": -4, "C*": 9}, "sunlight_absorbed_by_an_opaque_piece_percent": 38, "daylight_through_a_10_nm_film_percent": 48, "width_of_hyperbolic_range_eV": 0.0, "absorption_of_a_small_sphere_in_water_um2_per_um3": {"400 to 700 nm": 23, "700 to 1350 nm": 7.6}, "mean_interband_ε2_from_800_to_2500_nm": 20}, "ground_state": {"method": "r²SCAN", "program": "dft", "energy_above_hull_meV_per_atom": 24, "magnetic_order": "none"}, "notes_on_the_results": {"notes": ["The free electrons' plasma energy is 5.95 eV (6.6 across c and 4.5 along c). The plasmon is given for light polarised across c, where the crystal conducts best. That polarisation's ε₁ first rises through zero at 2.14 eV, but with an ε₂ of 6.8 that is too damped to count as a plasmon. The lowest zero that is sharp, or has little loss, is the plasmon at 22.66 eV.", "Up to 8 eV, the mean ε₂ of the transitions between bands has local peaks of 11 at 2.8 eV and 9.0 at 7.0 eV. For light polarised across c, the ε₂ of the transitions between bands is already over 1 at 0.3 eV, the lowest energy that is looked at, so no onset is given. A clear window, in which it stays under 1 just above the plasmon, is looked for only where the plasmon lies under 5 eV.", "At 633 nm, by axis, ε is −2.7 + 6.7i across c and 0.15 + 8.2i along c. Depending on the polarisation, it reflects 46% across c and 38% along c, a contrast of 8 points.", "Between 0.5 and 5 eV, a small sphere of it in water absorbs with its most prominent peak at 4.84 eV, where its cross-section for each volume is 64 μm² per μm³ and ε is −0.97 + 6.4i for the polarisation that absorbs most. The sphere's plasmon needs ε₁ near −3.5 and a small ε₂.", "From 4.66 eV to 4.96 eV, ε₁ is negative for one polarisation and positive for another, and that is the widest of several such stretches. But to count as hyperbolic it has to be larger in size than ε₂ in both, and no such range is 0.05 eV wide. Within that stretch it comes nearest at 4.86 eV, where ε is 0.66 + 5.5i across c and −0.80 + 6.2i along c."]}, "run_times": {"this_property": ["r²SCAN single point with independent-particle optics (10 atoms, 392 k-points, 118 bands, k·p interpolation between the k-points): 79 s on 4 vCPUs (AMD EPYC)."]}}